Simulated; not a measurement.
{"formula": "BAs", "space_group": "F-43m", "property": "an insulator's quasiparticle gap, with spin–orbit coupling", "method": {"name": "G₀W₀ with spin–orbit coupling, starting from the crystal as relaxed in r²SCAN", "program": "dft", "run_in": "G₀W₀ with spin–orbit coupling", "as_run": ["G₀W₀ from r²SCAN, by the DFT code, on the structure that r²SCAN relaxed in the DFT code, with the screening's full dependence on frequency and without phonons. Each band edge is then moved as spin–orbit coupling moves it in r²SCAN."], "by_quantity": ["band gap, least direct gap: G₀W₀ from r²SCAN, plus r²SCAN's shift by spin–orbit coupling"], "in_general": "One step of many-body perturbation theory corrects the band edges, usually r²SCAN's. With elements beyond Ni, each then moves as spin–orbit coupling moves it in r²SCAN. Excitons and phonons are left out. On 23 heavy-atom crystals it missed measured gaps by 0.2 eV on average and 0.9 at worst, mostly too wide. Beyond those, CsF's was 0.8 too narrow. Copper's filled d levels make gaps about 1 eV too narrow, probably partly because our basis is incomplete. The DFT code calculates the quasiparticle levels, and r²SCAN's with and without the coupling. Our own scripts extrapolate the first in plane waves and k-points, interpolate them onto the crystal's denser bands, and add the coupling's effect.", "caveats": ["No parameter was fitted to measurement, but r²SCAN is G₀W₀'s usual start here because it came nearest to measured gaps in tests, which may have included this crystal."]}, "notes": ["G₀W₀ from r²SCAN, by the DFT code, on the structure that r²SCAN relaxed in the DFT code, with the screening's full dependence on frequency and without phonons. Each band edge is then moved as spin–orbit coupling moves it in r²SCAN."], "caution": "Some of these results are doubtful; see the notes after them.", "structure": {"cell": {"a": 4.784}, "sites": [["B", "4a", 0, 0, 0], ["As", "4c", 0.25, 0.25, 0.25]], "relaxed_in": "r²SCAN", "starting_structure": "a measured one from the Crystallography Open Database"}, "values": {"band_gap_by_G₀W₀_plus_r²SCAN's_shift_by_spin–orbit_coupling_in_eV": 2.0, "least_direct_gap_by_G₀W₀_plus_r²SCAN's_shift_by_spin–orbit_coupling_in_eV": 4.09, "excess_of_the_least_direct_gap_over_the_band_gap_by_G₀W₀_plus_r²SCAN's_shift_by_spin–orbit_coupling_in_eV": 2.09}, "notes_on_the_results": {"notes": ["Band gap in G₀W₀, with spin–orbit coupling: 2.00 eV, indirect, from Γ to a point near k = (0.79, 0, 0). The least direct gap is 4.09 eV, at Γ. Here k is in the reciprocal axes of the conventional cell. Without the coupling the band gap is 2.07 eV. The steps and the error that follow are of that gap.", "In r²SCAN, G₀W₀'s two edge states lie 1.38 eV apart. With bare exact exchange in place of r²SCAN's exchange and correlation they would lie 6.6 eV apart, so screening takes back 4.5 eV. The quasiparticles' weights Z are 0.81 at the top and 0.82 at the bottom.", "Convergence: 512 k-points, with the screening and the empty bands cut off at 100 eV, give an unconverged 1.83 eV. Extrapolating the mesh, from 216 and 512 points, changes that by +0.01 eV. Extrapolating the basis, by runs with harder PAW files and cutoffs of up to 600 eV on a coarser mesh, changes it by +0.23 eV. An edge lies between the mesh's points, where the correction is interpolated. The numerical error is about ±0.06 eV, mostly from the basis."], "on_the_method": {"caveats": ["An edge lies between the mesh's points, where the correction is interpolated. The numerical error is about ±0.06 eV, mostly from the basis."], "uncertainty_of_the_calculation": {"band gap": "0.06 eV"}}}, "run_times": {"this_calculation": ["G₀W₀@r²SCAN quasiparticle energies with their ground state, 6 runs (2 atoms): from 2 s (16 k-points, 71 bands, 100 eV screening cutoff) to 47 s (16 k-points, 923 bands, 600 eV screening cutoff) on 4 vCPUs (Intel Xeon), summing to 2.2 min.", "r²SCAN single point with band energies, 2 runs (2 atoms, 7×7×7 k-mesh): 1 s (bands at 34 k-points) and 1 s (bands at 2 k-points) on 4 vCPUs (Intel Xeon).", "r²SCAN+SOC single point with band energies (2 atoms, 7×7×7 k-mesh, with a search for the band edges over many further k-points): 5 s on 4 vCPUs (Intel Xeon).", "Together these used 9.1 vCPU-minutes."]}}